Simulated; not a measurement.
{"formula": "FrV2Br6", "space_group": "C2/m", "property": "band gap", "method": {"name": "HSE06, without phonons or spin–orbit coupling", "program": "dft", "known_error": "In our tests on 44 magnetic insulators of 3d metals, HSE06 missed the measured gap, mostly an edge of absorption, by 0.7 eV on average, and was usually too wide."}, "notes": ["HSE06 can hold up moments and open a false gap in a compound that is really a metal, as many with one d electron or a mixed valence are.", "HSE06 with spin–orbit coupling isn't set up here for magnets.", "Spin–orbit coupling, which is left out, may change this gap.", "Coordinates of k are in the reciprocal axes of the conventional cell.", "The remaining notes are on the crystal's structure and ground state.", "Nearly all the compounds of Fr from which the hull is built are copies of like elements' compounds, so a missing competing phase is likelier than usual.", "r²SCAN+U+rVV10 can choose the wrong magnetic order, or give one to a crystal that really has none.", "With a U, an order of the d orbitals can distort a crystal far more than it really does."], "caution": "Some of these results are doubtful; see the notes after them.", "values": {"band_gap_eV": 1.14, "gap_type": "direct", "valence_top_at": "zone-boundary point k = (0, 1, 0)", "conduction_bottom_at": "zone-boundary point k = (0, 1, 0)", "least_direct_gap_eV": 1.14, "band_gap_with_spin_orbit_eV": null, "sizes_of_the_largest_moments_within_atomic_spheres_μB": {"V": 2.53}}, "structure": {"cell": {"a": 6.662, "b": 11.558, "c": 8.339, "beta": 90.35}, "sites": [["Fr", "2a", 0, 0, 0], ["V", "4h", 0, 0.3329, 0.5], ["Br", "4i", 0.3708, 0, 0.3204], ["Br", "8j", 0.1815, 0.1815, 0.6764]], "relaxed_in": "r²SCAN+U+rVV10 (U = 1 eV on V)", "starting_structure": "a guess, made by putting other elements into another crystal's structure, with its cell estimated from like compounds, by learned potentials and a fit to DFT's volumes"}, "ground_state": {"method": "r²SCAN+U+rVV10", "program": "dft", "energy_above_hull_meV_per_atom": 62, "band_gap_eV": 0.0, "band_gap_with_spin_orbit_eV": 0.0, "magnetic_order": "ferromagnetic", "kind_of_order_is_decided_in_this_method": false}, "notes_on_the_results": {"notes": ["Both edges belong to the majority spin.", "The valence bands are as high at a point near k = (0.32, 0, −0.36), to within 0.01 eV.", "HSE06's state is the lower of two that were found with the d or f orbitals filled differently, by 16 meV per atom.", "The structure was relaxed as a metal's, since r²SCAN+U+rVV10 leaves it no gap.", "The remaining notes are on the crystal's structure and ground state.", "The crystal's structure is within 0.1 Å of space group P-31m.", "The crystal's relaxation began in space group P-31m with 9 atoms in the primitive cell, and didn't keep that symmetry.", "The magnetic order is undecided, since the lowest states are too close to rank with confidence.", "The crystal comes out as a metal with its U, which suits insulators: a U favours moments, and an order of charges or orbitals that would open a gap can be missed."]}, "run_times": {"this_property": ["HSE06 single point with band energies, 3 runs (9 atoms, 48 k-points, spin-polarised): from 61 s (bands at 8 k-points) to 3.5 min (bands at 13 k-points) on 32 vCPUs (Intel Xeon), summing to 6.3 min.", "PBEsol+U single point, 2 runs (9 atoms, 12 k-points, spin-polarised): 29 to 30 s each on 4 vCPUs (Intel Xeon).", "PBEsol+U search for the lowest filling of the orbitals (9 atoms, 12 k-points, spin-polarised, light settings): 3.0 min on 4 vCPUs (Intel Xeon).", "Together these used 3.6 vCPU-hours."]}}